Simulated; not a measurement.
{"formula": "PbZrF6", "space_group": "Cmme", "property": "large polarons", "method": {"name": "r²SCAN, by Fröhlich's model and Feynman's solution of it, from the band masses, the Born charges and the vibrations at Γ", "program": "dft", "known_error": "In our tests on six simple semiconductors and halides, the electrons' coupling lay within 20% of the value that follows from measurements in five (listed by Devreese, arXiv:cond-mat/0004497) and was half of it in CuCl (whose measured phonon we took from memory), and holes, edges of d or f bands and compounds of Pb, Bi or Po weren't tested."}, "notes": ["Spin–orbit coupling is left out. Where an edge is made of the levels of Pb, other than s levels, it can change that carrier's mass severalfold, and the other values change with the mass.", "Masses are in electron masses, at the polar phonons' energy from each band edge, and α is the Fröhlich coupling. The model leaves out short-range forces, which can trap a carrier whatever its α.", "Here k is in the reciprocal vectors of the cell that is given.", "The remaining notes are on the crystal's structure and ground state.", "The gap of a halide in r²SCAN is typically 25 to 35% too narrow, by our tests.", "With spin–orbit coupling a gap in r²SCAN is usually too narrow, so it needn't be nearer the real one than the gap without."], "caution": "Some of these results are doubtful; see the notes after them.", "structure": {"cell": {"a": 7.542, "b": 11.221, "c": 5.334}, "sites": [["Pb", "4g", 0, 0.25, 0.4686], ["Zr", "4a", 0.25, 0, 0], ["F", "8m", 0, 0.0701, 0.1616], ["F", "16o", 0.1871, 0.1281, 0.7441]], "relaxed_in": "r²SCAN", "starting_structure": "a calculated one from the Materials Project"}, "values": {"electron_frohlich_coupling": null, "electron_polaron_binding_meV": null, "electron_polaron_mass_m_e": null, "hole_frohlich_coupling": null, "hole_polaron_binding_meV": null, "hole_polaron_mass_m_e": null, "mean_longitudinal_polar_phonon_meV": null}, "ground_state": {"method": "r²SCAN", "program": "dft", "energy_above_hull_meV_per_atom": 0, "magnetic_order": "none"}, "notes_on_the_results": {"notes": ["A vibration at Γ is too near zero to tell whether the crystal would distort. It lies at 28i cm⁻¹, and its kinetic energy is 100% F.", "ε∞ is 2.89. What follows is for the undistorted crystal, and leaves out any vibration that stays imaginary with the long wave's own field. By the others, 1/ε∞ − 1/ε₀, as a mean over directions, is 0.290. The longitudinal polar modes that screen most lie between 17 and 74 meV. One mean stands for them only roughly. Of all this, only ε∞ counts as a value.", "Electrons, at a point near k = (0, 1, 0.2): the conductivity mass is 1.9, and α uses ⟨√m⟩² = 4.0. Summed over the polar modes, α is 10.38, and with a mean phonon of 46 meV the length √(ħ/2mω) is 4.6 Å. The polaron is bound by 655 meV, and its mass is 3500. With the band's anisotropy, the coupling is taken to add to the polaron's mass as α = 18.06 would in a round band. By direction and band, the masses run from about 0.72 to 23 or more, so one mass stands for them only roughly. The polaron's binding and mass are unsure, since so strongly coupled a carrier may well trap itself and hop, which a large polaron's model doesn't describe. None of these numbers for the electrons counts as a value, since the crystal may distort.", "Holes, at the zone-boundary point k = (0, 1, 0): the conductivity mass is 0.95, and α uses ⟨√m⟩² = 1.1. Summed over the polar modes, α is 5.62, and with a mean phonon of 45 meV the length √(ħ/2mω) is 8.7 Å. The polaron is bound by 278 meV, and its mass is 11. With the band's anisotropy, the coupling is taken to add to the polaron's mass as α = 6.72 would in a round band. By direction and band, the masses run from about 0.63 to 5.3 or more, so one mass stands for them only roughly. The polaron's binding and mass are unsure, since so strongly coupled a carrier may well trap itself and hop, which a large polaron's model doesn't describe. None of these numbers for the holes counts as a value, since the crystal may distort, and since in r²SCAN another valley at the zone-boundary point k = (0, 0, 0.5), or a flat stretch of the band, lies within 0.05 eV of their edge, and the model leaves that out."]}, "run_times": {"this_property": ["r²SCAN DFPT Γ-point phonons, permittivity and Born charges with their ground state (16 atoms, 54 k-points, further k-points of its own for the field's response): 28 s on 16 vCPUs (AMD EPYC).", "r²SCAN single point with band energies, 2 runs (16 atoms, 54 k-points): 8 s (bands at 56 k-points) and 9 s (bands at 105 k-points) on 16 vCPUs (AMD EPYC).", "r²SCAN single point with band energies, 3 runs (16 atoms, 54 k-points, bands at 14 k-points): 6 to 11 s each on 4 vCPUs (AMD EPYC), summing to 26 s.", "Together these used 14 vCPU-minutes."]}}